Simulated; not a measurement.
{"formula": "Zr3NiPt2ZnGa2", "space_group": "Amm2", "property": "optical response and colour of a metal", "method": {"name": "r²SCAN", "program": "dft", "known_error": "In our tests on 21 metals, its reflectance near 633 nm missed the measured one by 4 percentage points in the median, but by 19 to 28 in copper, TiN and AuAl₂, and in an earlier test by 38 in VN."}, "notes": ["The spectrum is that of independent particles, without local fields or spin–orbit coupling. The free electrons' damping isn't calculated, but taken as 0.1 eV. The transitions between bands are smeared by 0.1 eV, and their lifetimes, which would smooth peaks and dips, are left out.", "A reflectance is a flat surface's at normal incidence, and the colour is that of its mirror reflection in daylight. They and ε are means over polarisations. The film is free-standing and has that mean ε, and the sunlight is AM1.5G. The sphere is far smaller than the wavelength, and a value for a range is a mean over photon energy.", "The lowest plasmon is taken as the first energy at which ε₁ rises through zero with an ε₂ under 2, or under 5 if that zero is sharp. The strongest peak of energy loss can lie far higher. Over 8 eV ε₁ often grazes zero, so the plasmon can be many eV wide, and another zero could have counted. Its energy hasn't been tested against measurement."], "caution": "Some of these results are doubtful; see the notes after them.", "structure": {"cell": {"a": 3.438, "b": 12.354, "c": 7.145}, "sites": [["Zr", "2a", 0, 0, 0], ["Zr", "4d", 0, 0.1936, 0.4053], ["Ni", "2a", 0, 0, 0.6074], ["Pt", "4e", 0.5, 0.168, 0.1017], ["Zn", "2b", 0.5, 0, 0.3467], ["Ga", "4e", 0.5, 0.1255, 0.7286]], "relaxed_in": "r²SCAN", "starting_structure": "a calculated one from the Open Quantum Materials Database"}, "values": {"unscreened_plasma_energy_of_free_electrons_eV": 3.29, "least_unscreened_plasma_energy_over_polarisations_eV": 1.25, "polarisation_of_plasmon_and_onset": "along a", "lowest_plasmon_eV": 14.61, "interband_onset_eV": null, "reflectance_percent": {"450 nm": 52, "550 nm": 53, "633 nm": 58, "650 nm": 58}, "permittivity_at_633_nm": {"ε1": 4.5, "ε2": 28}, "interband_ε2": {"0.5 eV": 24, "0.75 eV": 23, "1 eV": 29, "1.25 eV": 27, "1.5 eV": 29, "2 eV": 28, "3 eV": 16, "5 eV": 11}, "colour_CIELAB": {"L*": 79, "a*": 2, "b*": 2, "C*": 3}, "sunlight_absorbed_by_an_opaque_piece_percent": 44, "daylight_through_a_10_nm_film_percent": 19, "width_of_hyperbolic_range_eV": 0.55, "absorption_of_a_small_sphere_in_water_um2_per_um3": {"400 to 700 nm": 12, "700 to 1350 nm": 3.9}, "mean_interband_ε2_from_800_to_2500_nm": 26}, "ground_state": {"method": "r²SCAN", "program": "dft", "energy_above_hull_meV_per_atom": 8, "magnetic_order": "none"}, "notes_on_the_results": {"notes": ["The free electrons' plasma energy is 3.29 eV (5.4 along a, 1.2 along b and 1.5 along c). The plasmon is given for light polarised along a, where the crystal conducts best. That polarisation's ε₁ first rises through zero at 1.10 eV, but with an ε₂ of 17 that is too damped to count as a plasmon. The lowest zero that is sharp, or has little loss, is the plasmon at 14.61 eV.", "Up to 8 eV, the mean ε₂ of the transitions between bands has a local peak of 30 at 1.8 eV. For light polarised along a, the ε₂ of the transitions between bands is already over 1 at 0.3 eV, the lowest energy that is looked at, so no onset is given. A clear window, in which it stays under 1 just above the plasmon, is looked for only where the plasmon lies under 5 eV.", "At 633 nm, by axis, ε is −2.4 + 22i along a, 6.3 + 32i along b and 9.5 + 32i along c.", "The absorption of a small sphere of it in water has no strong, clear peak between 0.5 and 5 eV, but rises to 48 μm² per μm³ by 5 eV. The sphere's plasmon needs ε₁ near −3.5 and a small ε₂.", "From 0.3 eV, the lowest energy that is looked at, to 0.85 eV the crystal is hyperbolic: ε₁ is negative for one polarisation and positive for another, and in both larger in size than ε₂. The loss matters least at 0.52 eV, where ε is −91 + 44i along a, 41 + 30i along b and 36 + 19i along c. Its upper end is set by the negative ε₁, and just beyond it ε is −16 + 17i along a.", "Its free electrons move almost only along one direction. Such a metal often opens a gap by a Peierls distortion, which needs a larger cell or less symmetry than the relaxation allows."]}, "run_times": {"this_property": ["r²SCAN single point with independent-particle optics (9 atoms, 396 k-points, 99-point k-mesh for the optics, 142 bands, k·p interpolation between the k-points): 93 s on 4 vCPUs (AMD EPYC)."]}}